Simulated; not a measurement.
{"formula": "RuRh4Al5", "space_group": "P4/mmm", "property": "orbital make-up of the electronic states", "method": {"name": "r²SCAN, with Löwdin's projections of the states", "program": "our DFT code", "known_error": "In our tests on 61 crystals, our DFT code and VASP agreed within 0.05 eV on a centre and 1 point on a share nine times in ten, but another choice of orbitals often changes a share by 10 to 60% of itself, and typically moves a centre by 0.1 eV, or by 0.3 for an early metal's d and 0.7 for a metal's p."}, "notes": ["Our DFT code projects the states on free atoms' orbitals, made orthogonal by Löwdin's method, and our own script averages over energy, so counts and shares are approximate.", "A shell's centre is the mean energy of the middle 80% of its filled states, over all its element's atoms, and its marks are the means around their 10% and 90% points. Its count includes its share of the bonds, so a formally empty shell has one too.", "Energies are from the Fermi level, and states are counted down to −12 eV, or −17 for Al 3p. A shell may have gaps between its marks, so its centre is a mean and needn't be a level. Weight in a distant band can pull a mark far out, and the centre too.", "Densities of states are of both spins, and are converged to about 5%, except beside narrow peaks and in dips. Those at the Fermi level are averaged over about 0.1 eV, so beside a steep edge they take in its tail.", "The rest of the states lies in shells that aren't named, such as most elements' outer s, or in no orbital, as between the atoms. Most metals' empty p shells aren't projected on, so their neighbours' counts and shares take in part of that weight."], "values": {"filled_shells": {"Ru 4d": {"electrons_per_atom": 7.7, "centre_eV": -2.27, "lower_mark_eV": -5.1, "upper_mark_eV": -0.6}, "Rh 4d": {"electrons_per_atom": 8.5, "centre_eV": -3.32, "lower_mark_eV": -5.7, "upper_mark_eV": -1.7}, "Al 3p": {"electrons_per_atom": 2.0, "centre_eV": -4.45, "lower_mark_eV": -7.8, "upper_mark_eV": -1.5}}, "states_at_the_fermi_level_per_eV_per_atom": 0.23, "mean_states_per_eV_per_atom_in_ranges_from_the_fermi_level": {"−1.5 to 0 eV": 0.43, "−0.3 to 0 eV": 0.22, "0 to 0.3 eV": 0.19, "0 to 1.5 eV": 0.33}, "shares_at_the_fermi_level_percent": {"Rh 4d": 45, "Ru 4d": 26, "Al 3p": 21, "the rest": 8}, "states_at_the_fermi_level_per_eV_per_atom_of_its_element": {"Ru 4d": 0.59, "Rh 4d": 0.26, "Al 3p": 0.093}}, "structure": {"cell": {"a": 2.981, "c": 14.854}, "sites": [["Ru", "1a", 0, 0, 0], ["Rh", "2g", 0, 0, 0.2012], ["Rh", "2g", 0, 0, 0.4003], ["Al", "1d", 0.5, 0.5, 0.5], ["Al", "2h", 0.5, 0.5, 0.0957], ["Al", "2h", 0.5, 0.5, 0.2981]], "relaxed_in": "r²SCAN", "starting_structure": "a calculated one from the Open Quantum Materials Database"}, "ground_state": {"method": "r²SCAN", "program": "our DFT code", "energy_above_hull_meV_per_atom": 16, "magnetic_order": "none"}, "notes_on_the_results": {"notes": ["Within 1.5 eV of the Fermi level the density of states, per eV and atom and averaged over about 0.1 eV, is highest (0.75) at the lower end of that range. Within 1.5 eV of the Fermi level it is lowest (0.18) at +0.25 eV."]}, "run_times": {"this_property": ["Our DFT code, r²SCAN single point with density of states (10 atoms, 432 k-points, 2,420-point k-mesh for the density of states): 11 s on 16 vCPUs (AMD EPYC)."]}}